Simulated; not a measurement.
{"title": "Sn (adatom) + Ga (top layer) → Sn (top layer) + Ga (adatom), on GaAs(110), with its path", "sort": "an adatom's exchange into the top layer", "process": "epitaxy on GaAs from the vapour, or its doping, pretreatment or contamination", "equation": "Sn (adatom) + Ga (top layer) → Sn (top layer) + Ga (adatom)", "surface": "GaAs(110): unreconstructed, and the face of cleavage rather than the usual one of growth. It is clean. Before the step it holds one adatom, in the lowest place that was found outside the top layer. The displaced atom ends wherever the lowest path that was found leaves it, which needn't be its own lowest place.", "series": [{"series": "an adatom's exchange into the top layer, as the dopant changes (its sublattice: cation sites; crystal: GaAs; face: (110); cover: none)", "what_changes": "the dopant", "here": "Sn"}, {"series": "an adatom's exchange into the top layer, as the crystal changes (dopant: Sn; its sublattice: cation sites; face: (110); cover: none)", "what_changes": "the crystal", "here": "GaAs"}], "method": {"slab": "The slab has 5 atomic layers, and was built at the bulk's r²SCAN+rVV10 lattice constants. Its lowest layer is held, as is the underside's ending of H. The top's reconstruction and cover were chosen, and weren't tested against others. For this record DFT relaxed all but the 24 held atoms of the slab's 73 (Ga₃₀SnAs₃₀H₁₂), in a periodic cell of 11.98 by 11.30 Å at 90° (1.35 nm²) that is 25 Å high.", "dft": "Plane-wave PAW DFT in our DFT code, with a cutoff of 510 eV (around which the plane waves fade out), a 2×2 mesh of k-points shifted from Γ by 0.5 and 0.5 of a step, Gaussian smearing of 0.02 eV and a dipole correction. Structures were converged on r²SCAN+rVV10's own forces, to 0.03 eV/Å unless a doubt says otherwise, by our optimiser, in which a learned potential only chooses the next point. Each energy is then a single point with a search for lower electronic states, magnetic ones included. The values in HSE06-D3(BJ), rev-vdW-DF2 and RPBE are such single points on r²SCAN+rVV10's structures, and not those methods' own minima or saddles. RPBE has no dispersion term, so can put a state that dispersion binds, as it does a large adsorbed molecule, far too high.", "search": "Paths were searched with the potential PET-MAD (PET-MAD-S 1.6, learned from r²SCAN without spin), with D3(BJ) added. It relaxed 30 chains of images to 6 given ends, and found 30 paths, repeats included. 3 of the lowest paths were then tried in DFT. The record gives one that runs downhill from the gas if there is one, and otherwise the lowest, preferring those without side reactions. Each saddle has a negative curvature in DFT, and was followed down on both sides. A lower path, or another reaction altogether, may exist.", "zero_point_terms": "They are harmonic, from the vibrations of 6 atoms at and around the reacting bonds, with all the others held. Each is for r²SCAN+rVV10's own states, and needn't suit a method whose value is between others.", "warnings": "The optimiser's points go through the program's interface for dynamics, which can warn of a trajectory's energy whenever the search jumps to an unrelated structure. A real change of electronic state at a given structure shows against its single point, and is then listed as a doubt."}, "known_errors": ["This sort of step hasn't been checked against measurements. Where 17 of our saddles' energies from the gas were set against experiments, mostly for small molecules on silicon and metals, r²SCAN+rVV10 was off by 0.38 eV on average (70% of their mean size), and too low in 16. On the same structures the error was 0.30 eV (55%) in rev-vdW-DF2, 0.28 eV (51%) in RPBE.", "In 94 random steps of this kind, a second search with two to four times the tries found a path more than 0.1 eV lower, or one with no barrier, in 6, where barriers averaged 1.0 eV. Six slower ones hadn't ended, and neither search can find a mechanism that wasn't among its routes.", "On our structures, mostly of non-metals, VASP's single points repeated 133 of r²SCAN+rVV10's barriers to 0.008 eV on average (1% of their mean size), and 159 reaction energies to 0.012 eV (1%). A finer k-mesh moved such values by under 0.01 eV on average (under 1%), and by 0.17 eV at most.", "Energies are electronic ones, extrapolated to no smearing, with no zero-point, thermal or entropy terms and no spin–orbit coupling. They hold for this slab and coverage, and the slab's size wasn't varied for this case."], "reacting_bonds": {"site_and_mechanism": "the Sn adatom takes a top Ga atom's place, and pushes it out onto the surface"}, "outcome": "Two saddles were found on the path.", "values": [{"quantity": "barrier", "definition": "The energy of saddle 2 less that of the surface before the step. It's the path's largest rise from a minimum to a later saddle.", "eV": {"r²SCAN+rVV10": 1.23, "HSE06-D3(BJ)": 1.24, "rev-vdW-DF2": 0.99, "RPBE": 0.95}, "agreement": "The slab's 3 methods with dispersion span 0.25 eV, or 20% of r²SCAN+rVV10's value.", "zero_point_term_to_add_eV": {"r²SCAN+rVV10": -0.02}}, {"quantity": "reverse barrier", "definition": "The energy of saddle 2 less that of the path's end. It's the largest such rise on the way back from the path's end.", "eV": {"r²SCAN+rVV10": 1.19, "HSE06-D3(BJ)": 1.36, "rev-vdW-DF2": 1.13, "RPBE": 1.12}, "agreement": "The slab's 3 methods with dispersion span 0.23 eV, or 19% of r²SCAN+rVV10's value.", "zero_point_term_to_add_eV": {"r²SCAN+rVV10": -0.01}}, {"quantity": "reaction energy", "definition": "The energy of the path's end less that of the surface before the step. It's negative where the step releases energy. The product is the minimum in which this path ends, and may not be the lowest.", "eV": {"r²SCAN+rVV10": 0.04, "HSE06-D3(BJ)": -0.12, "rev-vdW-DF2": -0.14, "RPBE": -0.17}, "agreement": "The slab's 3 methods with dispersion disagree on the sign, and span 0.18 eV. RPBE, without dispersion, has the opposite sign to r²SCAN+rVV10.", "zero_point_term_to_add_eV": {"r²SCAN+rVV10": -0.01}}, {"quantity": "reaction energy to the lowest product found", "definition": "The same equation's energy, to the lowest product found, which DFT relaxed from a like state that this or another case had reached on the same face. This case's series take this value. In it Ga11 is bonded to As8, Ga4, As7 and As16; Sn73 is bonded to As9, As23 and As8. It's the lower of the two in r²SCAN+rVV10, but in RPBE the product of the plain reaction energy lies lower.", "eV": {"r²SCAN+rVV10": -0.02, "HSE06-D3(BJ)": -0.11, "rev-vdW-DF2": -0.14, "RPBE": -0.12}, "agreement": "The slab's 3 methods with dispersion agree on the sign, and span 0.12 eV."}], "rate_constants": {"about": "log₁₀ of rates in s⁻¹ over one saddle at one site, by harmonic transition-state theory. Each takes its method's energies, and r²SCAN+rVV10's quantum vibrations of the atoms that the zero-point terms cover, with those under 50 cm⁻¹ raised to that. The spread is that of the methods with dispersion. It isn't the whole error, since tunnelling, other paths, anharmonic motion and the other atoms' entropy are left out. None is given where a barrier is too low for the theory, or from a molecule that the method binds by under 3kT. They haven't been checked against measurements, and aren't rates of growth or etching.", "tables": [{"of": "From the surface before the step over saddle 2.", "rates": [{"celsius": 400, "log10_per_second": {"r²SCAN+rVV10": 3.8, "HSE06-D3(BJ)": 3.8, "rev-vdW-DF2": 5.6, "RPBE": 5.9}, "spread_in_decades": 1.8}, {"celsius": 550, "log10_per_second": {"r²SCAN+rVV10": 5.5, "HSE06-D3(BJ)": 5.5, "rev-vdW-DF2": 7.0, "RPBE": 7.2}, "spread_in_decades": 1.5}, {"celsius": 700, "log10_per_second": {"r²SCAN+rVV10": 6.7, "HSE06-D3(BJ)": 6.6, "rev-vdW-DF2": 7.9, "RPBE": 8.1}, "spread_in_decades": 1.3}]}, {"of": "Backwards from the path's end over saddle 2.", "rates": [{"celsius": 400, "log10_per_second": {"r²SCAN+rVV10": 3.8, "HSE06-D3(BJ)": 2.6, "rev-vdW-DF2": 4.3, "RPBE": 4.3}, "spread_in_decades": 1.7}, {"celsius": 550, "log10_per_second": {"r²SCAN+rVV10": 5.4, "HSE06-D3(BJ)": 4.4, "rev-vdW-DF2": 5.8, "RPBE": 5.8}, "spread_in_decades": 1.4}, {"celsius": 700, "log10_per_second": {"r²SCAN+rVV10": 6.5, "HSE06-D3(BJ)": 5.7, "rev-vdW-DF2": 6.9, "RPBE": 6.9}, "spread_in_decades": 1.2}]}]}, "states": {"about": "All of these are r²SCAN+rVV10's, unless a key names another method. An atom's number is its place in the cell, and a bonded neighbour is any atom within about 1.3 times the sum of the covalent radii, which at a saddle can be a mere contact. Energies count from the surface before the step, with any arriving gas far away. An imaginary wavenumber is from DFT's curvature along a direction that the optimiser's model gave, so its size is a lower limit. A slab's gap and edges are those of the whole thin slab at its k-points, surface states and underside included, so they aren't the material's own. Those points omit Γ, so they can overstate even the slab's gap, and serve only to compare states. The dipole is the whole cell's, and is positive where its positive end is on top.", "in_order": [{"state": "the surface before the step", "is": "a minimum", "energy_eV": 0.0, "bonded_neighbours_Å": {"Ga4": "As1 2.44, As16 2.46, As2 2.48, Sn73 2.80", "Sn73": "Ga4 2.80, Ga5 2.80, As8 2.96, As2 3.06"}, "bader_charges_e": {"Ga4": 0.51, "Sn73": 0.37}, "gap_eV": {"r²SCAN+rVV10": 1.2, "HSE06-D3(BJ)": 1.54}, "band_edges_from_the_vacuum_eV": {"r²SCAN+rVV10": {"highest_filled": -5.08, "lowest_empty": -3.88}, "HSE06-D3(BJ)": {"highest_filled": -5.19, "lowest_empty": -3.64}}, "dipole_e_Å": 0.04}, {"state": "the path's start", "is": "a minimum", "energy_eV": 0.0}, {"state": "saddle 1", "is": "a saddle", "energy_eV": 0.9, "imaginary_wavenumber_per_cm": 33, "bonded_neighbours_Å": {"Ga4": "As16 2.37, As1 2.48, Sn73 2.54", "Sn73": "Ga4 2.54, As2 2.71"}, "bader_charges_e": {"Ga4": 0.35, "Sn73": 0.47}, "gap_eV": {"r²SCAN+rVV10": 1.15, "HSE06-D3(BJ)": 1.53}, "dipole_e_Å": 0.04, "other_bonds_since_the_reactants": "As2–Ga4, Ga5–Sn73 and As8–Sn73 parted"}, {"state": "intermediate 1", "is": "a minimum", "energy_eV": 0.73, "other_bonds_since_the_reactants": "As1–Sn73 formed, and Ga5–Sn73 and As8–Sn73 parted"}, {"state": "saddle 2", "is": "a saddle", "energy_eV": 1.23, "imaginary_wavenumber_per_cm": 39, "bonded_neighbours_Å": {"Ga4": "As16 2.68, As7 2.82, As8 2.83, Sn73 2.83", "Sn73": "As2 2.67, As1 2.67, Ga4 2.83"}, "bader_charges_e": {"Ga4": 0.46, "Sn73": 0.52}, "gap_eV": {"r²SCAN+rVV10": 0.89, "HSE06-D3(BJ)": 1.15}, "dipole_e_Å": -0.01, "other_bonds_since_the_reactants": "As1–Sn73, Ga4–As7 and Ga4–As8 formed, and As1–Ga4, As2–Ga4, Ga5–Sn73 and As8–Sn73 parted"}, {"state": "the path's end", "is": "a minimum", "energy_eV": 0.04, "bonded_neighbours_Å": {"Ga4": "As7 2.95, As8 2.96, Sn73 3.00", "Sn73": "As16 2.65, As1 2.69, As2 2.69, Ga4 3.00"}, "bader_charges_e": {"Ga4": 0.37, "Sn73": 0.49}, "gap_eV": {"r²SCAN+rVV10": 1.53, "HSE06-D3(BJ)": 1.86}, "dipole_e_Å": 0.03, "other_bonds_since_the_reactants": "As1–Sn73, Ga4–As7, Ga4–As8 and As16–Sn73 formed, and As1–Ga4, As2–Ga4, Ga4–As16, Ga5–Sn73 and As8–Sn73 parted"}]}, "structures": {"about": "Positions in Å of the reacting groups and the atoms that hold them, with the vacuum along +z. The slab is periodic in its plane, so two bonded atoms may be printed a cell apart. The minima and saddles are r²SCAN+rVV10's.", "the path's start": "As1 0.02 1.21 15.57; As2 3.99 1.13 15.44; Ga4 2.00 2.57 15.15; Ga5 5.99 2.57 15.15; As7 -0.03 6.74 15.49; As8 3.99 6.74 15.34; As16 1.99 4.12 13.23; Sn73 3.99 4.01 16.48", "saddle 1": "As1 0.07 1.17 15.46; As2 4.30 0.82 15.64; Ga4 1.79 2.91 15.12; Ga5 6.08 2.29 14.90; As7 0.00 6.78 15.47; As8 4.00 6.80 15.49; As16 1.99 4.21 13.14; Sn73 2.72 2.19 17.37", "saddle 2": "As1 -0.15 0.96 15.58; As2 4.14 0.95 15.58; Ga4 1.99 4.82 15.92; Ga5 5.98 2.32 14.88; As7 0.07 6.82 15.38; As8 3.92 6.81 15.38; As16 2.00 4.09 13.35; Sn73 2.00 2.10 16.68", "the path's end": "As1 -0.02 1.16 15.54; As2 4.01 1.16 15.54; Ga4 1.99 5.46 17.20; Ga5 5.99 2.32 14.86; As7 0.05 6.80 15.41; As8 3.94 6.80 15.41; As16 2.00 4.13 13.19; Sn73 2.00 2.95 15.56"}, "run_times": ["relaxations with the learned potential PET-MAD and D3(BJ), 5 runs (73 atoms): 44 to 95 s each on 8 vCPUs (AMD EPYC).", "r²SCAN+rVV10 relaxation in our DFT code, with the learned potential PET-MAD choosing the steps, 6 runs (73 atoms): 70 to 107 s each on 16 vCPUs (AMD EPYC, AMD EPYC 9755).", "r²SCAN+rVV10 single point in our DFT code, with a search for lower electronic states, 11 runs (73 atoms): 95 to 336 s each on 16 vCPUs (AMD EPYC, AMD EPYC 9755).", "search for the step's paths with the learned potential PET-MAD and D3(BJ) (73 atoms): 1,751 s on 16 vCPUs (AMD EPYC).", "r²SCAN+rVV10 search for saddles and their ends in our DFT code, with the learned potential PET-MAD choosing the steps (73 atoms): 1,791 s on 16 vCPUs (AMD EPYC).", "rev-vdW-DF2 single point in our DFT code, with a search for lower electronic states, 2 runs (73 atoms): 160 to 228 s each on 16 vCPUs (AMD EPYC 9755, Intel Xeon).", "RPBE single point in our DFT code, with a search for lower electronic states, 2 runs (73 atoms): 145 to 157 s each on 16 vCPUs (AMD EPYC 9755, Intel Xeon).", "HSE06-D3(BJ) single point in our DFT code, with a search for lower electronic states (73 atoms): 1,631 s on 16 vCPUs (AMD EPYC 9755).", "ωB97M-V single point in our DFT code, with a search for lower electronic states (73 atoms): 4,747 s on 16 vCPUs (AMD EPYC 9755).", "HSE06-D3(BJ) single point in our DFT code, with a search for lower electronic states (73 atoms): 26 s on one H200.", "rev-vdW-DF2 single points on 3 structures in our DFT code, with a search for lower electronic states (73 atoms): 342 s on 16 vCPUs (AMD EPYC).", "RPBE single points on 3 structures in our DFT code, with a search for lower electronic states (73 atoms): 380 s on 16 vCPUs (AMD EPYC).", "HSE06-D3(BJ) single points on 3 structures in our DFT code, with a search for lower electronic states (73 atoms): 66 s on one H200.", "r²SCAN+rVV10 force constants by finite differences in our DFT code, 4 runs (73 atoms): 531 to 655 s each on 16 vCPUs (AMD EPYC)."]}